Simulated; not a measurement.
{"formula": "Fe2ZnAl3", "space_group": "P4/mmm", "property": "relaxed structure and formation energy", "method": {"name": "r²SCAN", "program": "dft", "known_error": "On magnetic metals in our tests, it missed measured formation enthalpies by 0.08 eV per atom and volumes by 2% on average. Its competing phases and elements may have used any of our builds. Put on one zero, their energies agreed within 0.13 meV per atom in nine of ten, but about one magnetic run in fifty ended in another state."}, "notes": ["A learned potential took the relaxation's first steps, and DFT finished it. No distortion of lower symmetry was looked for, except any that an order of spins or orbitals brings, so the crystal may be unstable against one.", "The hull is built from a list of measured and predicted phases of these elements, in the same method. Most of those were relaxed by a learned potential and then loosely by DFT, which in a few left the potential's cell as it was.", "In our tests the cohesive energies of 22 transition metals missed by 0.4 eV per atom on average, and a compound carries its elements' errors in proportion.", "The states at the Fermi level are averaged over about 0.1 eV.", "A label such as Al1 counts that element's sites, in the structure's order.", "The formation energy is relative to ferromagnetic bcc Fe, hcp Zn and fcc Al.", "Our list of phases has no other structure of this formula, so none was compared.", "r²SCAN puts the magnetic metals Cr, Fe and Co too low in energy beside many of their compounds, so one that has been made can seem unstable, most of all where that element is among its competing phases. In our tests, the formation energies of CoSb, Co₂P, Zr₂Co, HfCo₂, FeGe, FeSi and Cr₃Si lay about 0.1 to 0.2 eV per atom above measured ones, but those of Pt's alloys with Cr or Fe (CrPt₃, FePt, FePt₃ and Fe₃Pt) lay about as far below.", "r²SCAN can give a metal moments that are too large, or that the real one lacks, and can choose the wrong order."], "values": {"formation_energy_eV_per_atom": -0.128, "energy_above_hull_meV_per_atom": 81, "cohesive_energy_eV_per_atom": 3.72, "band_gap_eV": 0.0, "states_at_fermi_level_per_eV_per_atom": 0.38, "unenhanced_sommerfeld_coefficient_mJ_per_K2_per_mol_of_atoms": 0.9, "density_g_per_cm3": 5.58, "volume_Å3_per_atom": 12.8, "magnetic_order": "antiferromagnetic", "kind_of_order_is_decided_in_this_method": true, "net_moment_μB_per_formula_unit": 0.0, "dimensions_of_bonding": 3, "is_polar": false, "nearest_neighbours_Å": {"Fe–Al": 2.44, "Zn–Al": 2.68}, "neighbours": {"Fe": "8 Al (4 at 2.44 and 4 at 2.55 Å), 5 Fe (1 at 2.89 and 4 at 2.96 Å) and 1 Zn at 2.93 Å", "Zn": "8 Al at 2.68 Å, 2 Fe at 2.93 Å and 4 Zn at 2.96 Å", "Al1": "8 Fe at 2.55 Å and 6 Al (2 at 2.71 and 4 at 2.96 Å)", "Al2": "4 Fe at 2.44 Å, 4 Zn at 2.68 Å and 5 Al (1 at 2.71 and 4 at 2.96 Å)"}, "lowest_mixture_of_other_formulas": [{"formula": "Fe3Al4", "space_group": "C2/m", "share_of_atoms": 0.583, "formation_energy_eV_per_atom": -0.251, "structure_is_by_analogy": true}, {"formula": "FeAl2", "space_group": "I4/mmm", "share_of_atoms": 0.25, "formation_energy_eV_per_atom": -0.251, "structure_is_by_analogy": true}, {"formula": "Zn", "share_of_atoms": 0.167}], "energy_above_that_mixture_meV_per_atom": 81}, "structure": {"cell": {"a": 2.963, "c": 8.747}, "sites": [["Fe", "2g", 0, 0, 0.3346], ["Zn", "1a", 0, 0, 0], ["Al", "1d", 0.5, 0.5, 0.5], ["Al", "2h", 0.5, 0.5, 0.1906]], "relaxed_in": "r²SCAN", "before_relaxation": {"source": "a calculated one from the Alexandria database", "space_group": "P4/mmm", "cell": {"a": 2.921, "c": 9.045}, "sites": [["Fe", "2g", 0, 0, 0.3403], ["Zn", "1a", 0, 0, 0], ["Al", "1d", 0.5, 0.5, 0.5], ["Al", "2h", 0.5, 0.5, 0.1987]]}}, "run_times": {"relaxation_and_ground_state": ["The learned potential PET-OMat, first guess at the structure, which DFT may not use (6 atoms): 9 s on 4 vCPUs (Intel Xeon).", "r²SCAN single point, 37 runs: from 5 s (6 atoms, 432 k-points, light settings) to 22 s (12 atoms, 216 k-points, spin-polarised, light settings) on 4 vCPUs, summing to 6.7 min.", "r²SCAN single point (12 atoms, 576 k-points, spin-polarised): 10 s on 16 vCPUs (AMD EPYC).", "r²SCAN relaxation, 6 runs (spin-polarised): from 8 s (12 atoms, 216 k-points, 7 steps) to 12 s (6 atoms, 486 k-points, 6 steps) on 16 vCPUs (AMD EPYC), summing to 59 s.", "r²SCAN single point with band energies (12 atoms, 576 k-points, bands at 157 k-points, spin-polarised): 17 s on 16 vCPUs (Intel Xeon).", "Together these used 50 vCPU-minutes."]}}